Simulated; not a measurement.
{"formula": "Sc2Pt2GaAl3", "space_group": "Cm", "property": "plasma frequency and Fermi velocity", "method": {"name": "r²SCAN", "program": "The DFT code and BoltzTraP2 26.3.1", "known_error": "In our tests on 28 metals, its plasma frequencies missed the measured ones by 13% in the median and were mostly too high, most of all in the magnets Fe and FeSn, at 1.7 and 2.6 times the measured."}, "notes": ["BoltzTraP2 interpolated the bands from 396 irreducible k-points. The sums over the Fermi surface are at 300 K, without spin–orbit coupling. The plasma frequency is Drude's, unscreened. All electrons are taken to have one mean free path λ, which isn't calculated. Correlations that make electrons heavier are left out."], "structure": {"cell": {"a": 9.753, "b": 4.172, "c": 6.749, "beta": 90.29}, "sites": [["Sc", "2a", 0, 0, 0], ["Sc", "2a", 0.1499, 0, 0.5045], ["Pt", "2a", 0.2812, 0, 0.0009], ["Pt", "2a", 0.8652, 0, 0.5024], ["Ga", "2a", 0.4467, 0, 0.7057], ["Al", "2a", 0.434, 0, 0.3057], ["Al", "2a", 0.7141, 0, 0.202], ["Al", "2a", 0.7146, 0, 0.8036]], "relaxed_in": "r²SCAN", "starting_structure": "a calculated one from the Open Quantum Materials Database"}, "values": {"plasma_frequency_eV": 3.99, "rms_fermi_velocity_1e5_m_per_s": 5.48, "resistivity_times_mean_free_path_1e-16_ohm_m2": 18.1, "lowest_plasma_frequency_eV": 2.97, "highest_plasma_frequency_eV": 4.93, "resistivity_times_mean_free_path_along_best_axis_1e-16_ohm_m2": 12.0, "resistivity_times_mean_free_path_along_worst_axis_1e-16_ohm_m2": 31.2}, "ground_state": {"method": "r²SCAN", "program": "dft", "energy_above_hull_meV_per_atom": 25, "magnetic_order": "none"}, "notes_on_the_results": {"notes": ["The plasma frequency is 4.93 eV along b, 3.82 along a and 2.97 along c, with a root mean square of 3.99. On their own k-mesh, these sums have 0.35 states per eV and atom at the Fermi level.", "The resistivity times λ is 12.0 × 10⁻¹⁶ Ω m² along b, 20.0 along a and 31.2 along c, with a harmonic mean of 18.1."]}, "run_times": {"this_property": ["r²SCAN single point with band energies, 3 runs (8 atoms, 320 k-points): from 12 s (bands at 396 k-points) to 17 s (bands at 320 k-points) on 16 vCPUs (AMD EPYC), summing to 44 s.", "BoltzTraP2, band interpolation and Boltzmann transport, 2 runs (8 atoms, 5 bands): 7 s (164 irreducible k-points) and 9 s (396 irreducible k-points) on 4 vCPUs (AMD EPYC).", "Together these used 13 vCPU-minutes."]}}